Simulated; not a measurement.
{"formula": "Ca2Al2Hf2O9", "space_group": "Pbcn", "property": "point defect", "of": {"defect": "Sc on Hf's site"}, "method": {"name": "r²SCAN supercell at one k-point, searched from several starting structures in PBEsol, relaxed in VASP, given its energies by single points in our DFT code, corrected for its size, and set against HSE06's band edges", "program": "VASP 6.6.1 for the supercells' structures, with our DFT code for their energies, our DFT code for the band edges and the permittivity, and pydefect 0.10.1 for the correction", "known_error": "Twenty-four acceptors' levels were 0.26 eV from measured ones on average, and mostly too deep, and localised holes were up to 0.8 eV too deep; formation energies were 0.5 eV off for Schottky and Frenkel pairs, nearly all in halides, and a like calculation of neutral oxygen vacancies was 0.8 eV off. All those tests but the oxygen vacancies' had VASP's energies for the supercells, and not our DFT code's. The cells weren't relaxed again in our DFT code, which would usually change the energies only slightly. A capture's relaxation and emission peak are more sensitive to that."}, "notes": ["Charges from +3 to −1 were calculated, in a supercell of 120 atoms whose images lie 10.6 Å apart. There, at one mean-value k-point, away from Γ, VASP relaxed 17 defect structures with PBEsol, and then, with r²SCAN, the best at each charge that the defect held. A relaxation stops, often at its first step in the second functional, once it is predicted to gain under 4 meV more in the first or 8 meV in the second, and that gain is counted. One that runs out of steps may have up to 50 meV left. The size correction (after Kumagai and Oba) uses a static permittivity of 10.1 to 13.8 by axis.", "Where Sc has a partly filled d or f shell, its levels are less sure, since r²SCAN misplaces such a shell.", "The remaining notes are on the crystal's structure and ground state.", "The gap in r²SCAN is typically 20 to 30% too narrow, by our tests."], "caution": "Some of these results are doubtful; see the notes after them.", "structure": {"cell": {"a": 9.074, "b": 5.53, "c": 14.904}, "sites": [["Ca", "8d", 0.0643, 0.1392, 0.1442], ["Al", "8d", 0.1586, 0.3073, 0.528], ["Hf", "8d", 0.1537, 0.3587, 0.8326], ["O", "4c", 0, 0.4816, 0.25], ["O", "8d", 0.0125, 0.2318, 0.9266], ["O", "8d", 0.1636, 0.3108, 0.4095], ["O", "8d", 0.1645, 0.0309, 0.7724], ["O", "8d", 0.2279, 0.4227, 0.0723]], "relaxed_in": "r²SCAN", "starting_structure": "a guess, made by putting other elements into another crystal's structure, and relaxing or resizing it with learned potentials"}, "values": {"host_band_gap_eV": 6.84, "stable_charges": null, "transition_levels": [{"charges": "+2/+1", "above_valence_band_eV": null, "below_conduction_band_eV": null}, {"charges": "+1/0", "above_valence_band_eV": null, "below_conduction_band_eV": null}, {"charges": "0/-1", "above_valence_band_eV": 1.52, "below_conduction_band_eV": 5.32, "kind": "hole localised at the defect"}], "formation_energy_with_fermi_level_at_valence_band_top_eV": {"+2": null, "+1": null, "0": 1.23, "-1": 2.75}, "formation_energy_with_fermi_level_in_mid_gap_eV": -0.67, "growth_for_these_energies": {"favours_the_defect": "most", "chemical_potentials_from_elements_at_0_K_eV": {"Sc": -7.99, "Hf": -9.49}, "in_equilibrium_with": ["O₂ gas at 1000 K and 1 bar", "solid CaHfO₃ from the Materials Project", "solid Sc₂O₃ from the Materials Project", "solid CaAl₂O₄ from the Materials Project"]}, "unpaired_electrons": {"+2": null, "+1": 0, "0": 1, "-1": 0}, "capture_of_a_carrier": {"charge_before": 0, "captures": "electron", "zero_phonon_line_eV": 5.32, "relaxation_energy_eV": 1.29, "mean_phonon_energy_meV": 64, "huang_rhys_factor": 20.2, "classical_barrier_to_nonradiative_capture_eV": 3.17, "emission_peak_if_radiative_eV": 4.04, "emission_width_at_300_K_eV": 0.73}}, "ground_state": {"method": "r²SCAN", "program": "our DFT code", "energy_above_hull_meV_per_atom": 0, "magnetic_order": "none"}, "notes_on_the_results": {"notes": ["Aligned by the mean electrostatic potential, HSE06's valence-band top lies 0.75 eV below r²SCAN's, and its conduction-band bottom 0.37 eV above r²SCAN's, whose gap is 5.72 eV with the supercell's settings. These values leave out spin–orbit coupling, which hardly changes the ground state's gap. Unless it is said below, a deep level stays put while those edges move, so its depth changes by that edge's shift.", "The formation energies and levels are from single points in our DFT code with r²SCAN, at the same k-point, on the structures that VASP relaxed: the perfect cell's and the defect's at charges of +3, +2, +1, 0 and −1, and also as the trapped hole distorts it. The elements' energies are our DFT code's too, as the chemical potentials are. The structures, the spins, the orbitals that decide which states count and the relaxation that follows a capture are VASP's. So are r²SCAN's own gap and band edges above, and the energy by which the perfect crystal traps a carrier, which therefore compares only roughly with the energies here.", "At the level (0/−1) the hole is localised on a single O (one with 1 Al, 1 Ca and 1 Sc neighbours). Its energy is taken from the orbital that it empties, in the distorted cell with that orbital filled, since r²SCAN would spread it out, and moves with the valence-band top from r²SCAN to HSE06.", "At a charge of −1, it has 6 O at 2.04 to 2.26 Å, where Hf had 6 O at 2.02 to 2.22 Å. At a charge of +2, with one unpaired electron and 56% of the atoms' spin on one O, it has 6 O at 1.97 to 2.26 Å, where Hf had 6 O at 2.02 to 2.22 Å, and lies 0.3 Å off the site, and one O atom has moved 1.8 Å off its site, and two O have formed a bond of 1.38 Å. At a charge of 0 the defect has the localised hole. 79% of its orbital is on one O, with 6% on another O nearby. The first O's bond to Al, of 1.73 Å, lengthens by 0.06 Å, its bond to Sc, of 2.04 Å, lengthens by 0.22 Å, and its bond to Ca, of 2.36 Å, lengthens by 0.18 Å.", "At a charge of +1 it or the atoms near it can rearrange, but the best such structure that was found misses being stable by 0.57 eV where it comes nearest: it has 6 O at 2.00 to 2.35 Å, where Hf had 6 O at 2.02 to 2.22 Å, and lies 0.3 Å off the site, and one O atom has moved 1.3 Å off its site, and two O have formed a bond of 1.52 Å.", "At a charge of 0 the defect can capture an electron from the conduction-band bottom, which frees 5.32 eV. The atoms then move, by 2.3 amu^½ Å in mass-weighted distance, and give 1.29 eV to phonons, so the emission peaks at 4.04 eV. Of that relaxation, 0.33 eV is the correction for the cell's size, mostly for the ions' polarisation beyond it. The motion and its forces are only those within the cell. By the forces that set off that motion, the phonons' mean energy is 64 meV, and so the Huang–Rhys factor is 20. That makes the band 0.67 eV wide at half its height in the cold, and 0.73 eV at 300 K. The two states' parabolas cross 3.2 eV up, which is the classical barrier to capture without light. Any error in HSE06's gap passes into these energies. Stiff modes rule the phonons' mean energy, so the Huang–Rhys factor is a lower bound. The electron is taken from its band's edge, though by this method it first traps itself in this crystal, by 0.68 eV, which would lower the zero-phonon line by as much. In our tests in GaN, this method's emission peaks were 0.15 to 0.9 eV too low.", "The closed shell at a charge of +1 came out unstable beside a stable open one, from whose structure it wasn't started. So a lower form or spin of it may have been missed, and its energy and levels aren't settled. By this method a hole also traps itself in the perfect crystal, by 0.85 eV, so no more than the rest of its depth binds it to the defect.", "These numbers aren't settled, and are only for information. With the Fermi level at the valence-band top, the formation energy came out at 1.31 eV at a charge of +1.", "O₂ is taken as no richer than at 1000 K and 1 bar, and all else is at 0 K. With the Fermi level less than 4.09 eV below the conduction-band bottom its energy is below zero, so it would form until it had pushed the Fermi level back.", "Only the nearest neighbours are listed, so longer bonds may be left out. HSE06 often makes so wide a gap too narrow, by a few tenths of an eV or, in the widest, by over 2 eV, so levels may lie further from one edge or both than is given, and one just inside the true gap may be missed. The edges' error also passes into the formation energies of charged states, and of those with a shallow or localised carrier.", "With two or more holes, this defect may have a lower structure than the search found, since two O atoms can then bond, and not every pair was tried. So the values that this is likeliest to change aren't given, and the others are for the structures that were found."]}, "run_times": {"this_property": ["Our DFT code, HSE06 single point with band energies (60 atoms, 8 k-points, bands at 2 k-points): 2.5 min on 32 vCPUs (AMD EPYC).", "Our DFT code, r²SCAN single point with band energies (60 atoms, 30 k-points, bands at 4 k-points): 24 s on 16 vCPUs (Intel Xeon).", "Our DFT code, r²SCAN DFPT Γ-point phonons, permittivity and Born charges with their ground state (60 atoms, 12 k-points, further k-points of its own for the field's response): 6.5 min on 16 vCPUs (Intel Xeon).", "pydefect, finite-size charge corrections, 28 runs: 2 to 4 s each on 4 vCPUs, summing to 71 s.", "Our DFT code, r²SCAN single point, 7 runs (120 atoms, 1 k-point): from 41 s (charged cell) to 5.5 min (spin-polarised) on 4 vCPUs, summing to 14 min.", "Our DFT code, r²SCAN single point with band energies (60 atoms, 30 k-points, bands at 12 k-points): 1.9 min on 4 vCPUs (Intel Xeon).", "Its runs, timed or not, include those on the perfect crystal, and any on an element, but not those behind its hull of competing phases."]}}